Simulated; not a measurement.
{"series": "Ions by the loss of OiPr from HfClₙ(OiPr), in the gas", "what_changes": "the number of Cl ligands, n", "about": "These values are gathered from the members' own records, and the series may have further members that aren't given here. A pair of members is compared in the methods that have both. The methods disagree on it if two put it in opposite orders, each by more than any stated margin, and it's otherwise too close to tell if one is within that margin. Signs are counted likewise. A percentage is null where the mean size is within the margin. Agreement between methods doesn't show that they're right.", "quantities": [{"quantity": "the threshold at 0 K of dissociative attachment, with the electron on what is lost, in eV", "methods_and_checks": ["A threshold is the least energy that an electron has to bring for the parts at rest, with no barrier or resonance calculated, and a negative one means that the step gives out energy. Single points in PySCF, in a triple-zeta basis with diffuse functions (quadruple zeta for CCSD(T)), on ωB97X-D3(BJ) structures, with a shared spin–orbit shift and, unless the value is vertical, zero-point energy. A member may never have been made. Each ion has the lowest form that any start reached. Other isomers weren't searched for, and may lie lower. Thresholds of attachment aren't checked against measurements."], "members": [{"member": "e⁻ + Hf(OiPr) → Hf + OiPr⁻", "note": "One determinant may give only part of the spin–orbit lowering of the free Hf, so thresholds that produce it may be too high.", "ωB97M-V": 3.52, "PBE0-D3(BJ)": 3.56, "r²SCAN-D4": 3.55, "B2GP-PLYP-D3(BJ)": 3.65, "CCSD(T)": 3.61}, {"member": "e⁻ + HfCl2(OiPr) → HfCl2 + OiPr⁻", "note": "In the reference determinant of CCSD(T), HfCl2 is a mixture of spins (⟨S²⟩ is 0.51, against 0.00 for a pure singlet), which makes CCSD(T) and B2GP-PLYP-D3(BJ) less sure.", "ωB97M-V": 3.46, "PBE0-D3(BJ)": 3.66, "r²SCAN-D4": 3.74, "B2GP-PLYP-D3(BJ)": 3.71, "CCSD(T)": 3.56}, {"member": "e⁻ + HfCl3(OiPr) → HfCl3 + OiPr⁻", "ωB97M-V": 3.74, "PBE0-D3(BJ)": 3.68, "r²SCAN-D4": 3.63, "B2GP-PLYP-D3(BJ)": 3.84}], "agreement": {"margin": 0.05, "all methods": {"on_each_member's_sign": {"agree": 3, "disagree": 0}, "on_each_pair's_order": {"agree": 1, "disagree": 2}}, "PBE0-D3(BJ) against ωB97M-V": {"on_each_member's_sign": {"agree": 3, "disagree": 0}, "on_each_pair's_order": {"agree": 1, "disagree": 1, "too_close_to_tell": 1}, "mean_difference": 0.06, "mean_absolute_difference_as_percent_of_the_mean_size": 2.8, "mean_absolute_difference_in_changes_between_members_as_percent_of_their_mean_size": 92.9}, "r²SCAN-D4 against ωB97M-V": {"on_each_member's_sign": {"agree": 3, "disagree": 0}, "on_each_pair's_order": {"agree": 1, "disagree": 2}, "mean_difference": 0.0667, "mean_absolute_difference_as_percent_of_the_mean_size": 3.9, "mean_absolute_difference_in_changes_between_members_as_percent_of_their_mean_size": 139.3}, "B2GP-PLYP-D3(BJ) against ωB97M-V": {"on_each_member's_sign": {"agree": 3, "disagree": 0}, "on_each_pair's_order": {"agree": 2, "disagree": 1}, "mean_difference": 0.16, "mean_absolute_difference_as_percent_of_the_mean_size": 4.5, "mean_absolute_difference_in_changes_between_members_as_percent_of_their_mean_size": 53.6}, "CCSD(T) against ωB97M-V": {"on_each_member's_sign": {"agree": 2, "disagree": 0}, "on_each_pair's_order": {"agree": 0, "disagree": 0, "too_close_to_tell": 1}, "mean_difference": 0.095, "mean_absolute_difference_as_percent_of_the_mean_size": 2.7, "mean_absolute_difference_in_changes_between_members_as_percent_of_their_mean_size": 16.7}}}, {"quantity": "the threshold at 0 K of dissociative ionisation, in eV", "methods_and_checks": ["A threshold is the least energy that an electron has to bring for the parts at rest, with no barrier or resonance calculated, and a negative one means that the step gives out energy. Single points in PySCF, in a triple-zeta basis with diffuse functions (quadruple zeta for CCSD(T)), on ωB97X-D3(BJ) structures, with a shared spin–orbit shift and, unless the value is vertical, zero-point energy. A member may never have been made. Each ion has the lowest form that any start reached. Other isomers weren't searched for, and may lie lower. The check that follows covers only the members that are marked as within it. On 16 measured thresholds of dissociative ionisation (of halomethanes, three hydrides and three carbonyls), ωB97M-V is off by a mean of 0.25 eV (2.1%), which passes the limit of 3% that was set beforehand, as do its trends."], "members": [{"member": "e⁻ + Hf(OiPr) → Hf⁺ + OiPr + 2 e⁻", "note": "In ωB97M-V, Hf⁺ is a mixture of spins (⟨S²⟩ is 0.91, against 0.75 for a pure doublet), and no energy is corrected for that. One determinant may give only part of the spin–orbit lowering of the free Hf⁺, so thresholds that produce it may be too high.", "ωB97M-V": 11.71, "PBE0-D3(BJ)": 11.76, "r²SCAN-D4": 11.77, "B2GP-PLYP-D3(BJ)": 11.92, "CCSD(T)": 11.87}, {"member": "e⁻ + HfCl2(OiPr) → HfCl2⁺ + OiPr + 2 e⁻", "ωB97M-V": 12.85, "PBE0-D3(BJ)": 12.69, "r²SCAN-D4": 12.76, "B2GP-PLYP-D3(BJ)": 12.95, "CCSD(T)": 13.01}, {"member": "e⁻ + HfCl3(OiPr) → HfCl3⁺ + OiPr + 2 e⁻", "ωB97M-V": 13.24, "PBE0-D3(BJ)": 13.05, "r²SCAN-D4": 13.08, "B2GP-PLYP-D3(BJ)": 13.37}], "agreement": {"margin": 0.05, "all methods": {"on_each_member's_sign": {"agree": 3, "disagree": 0}, "on_each_pair's_order": {"agree": 3, "disagree": 0}}, "PBE0-D3(BJ) against ωB97M-V": {"on_each_member's_sign": {"agree": 3, "disagree": 0}, "on_each_pair's_order": {"agree": 3, "disagree": 0}, "mean_difference": -0.1, "mean_absolute_difference_as_percent_of_the_mean_size": 1.1, "mean_absolute_difference_in_changes_between_members_as_percent_of_their_mean_size": 15.7}, "r²SCAN-D4 against ωB97M-V": {"on_each_member's_sign": {"agree": 3, "disagree": 0}, "on_each_pair's_order": {"agree": 3, "disagree": 0}, "mean_difference": -0.0633, "mean_absolute_difference_as_percent_of_the_mean_size": 0.8, "mean_absolute_difference_in_changes_between_members_as_percent_of_their_mean_size": 14.4}, "B2GP-PLYP-D3(BJ) against ωB97M-V": {"on_each_member's_sign": {"agree": 3, "disagree": 0}, "on_each_pair's_order": {"agree": 3, "disagree": 0}, "mean_difference": 0.147, "mean_absolute_difference_as_percent_of_the_mean_size": 1.2, "mean_absolute_difference_in_changes_between_members_as_percent_of_their_mean_size": 7.2}, "CCSD(T) against ωB97M-V": {"on_each_member's_sign": {"agree": 2, "disagree": 0}, "on_each_pair's_order": {"agree": 1, "disagree": 0}, "mean_difference": 0.16, "mean_absolute_difference_as_percent_of_the_mean_size": 1.3, "mean_absolute_difference_in_changes_between_members_as_percent_of_their_mean_size": 0.0}}}, {"quantity": "the threshold at 0 K of dissociative attachment, with the electron on what remains, in eV", "methods_and_checks": ["A threshold is the least energy that an electron has to bring for the parts at rest, with no barrier or resonance calculated, and a negative one means that the step gives out energy. Single points in PySCF, in a triple-zeta basis with diffuse functions (quadruple zeta for CCSD(T)), on ωB97X-D3(BJ) structures, with a shared spin–orbit shift and, unless the value is vertical, zero-point energy. A member may never have been made. Each ion has the lowest form that any start reached. Other isomers weren't searched for, and may lie lower. Thresholds of attachment aren't checked against measurements."], "members": [{"member": "e⁻ + HfCl2(OiPr) → HfCl2⁻ + OiPr", "ωB97M-V": 3.93, "PBE0-D3(BJ)": 4.01, "r²SCAN-D4": 4.18, "B2GP-PLYP-D3(BJ)": 4.13, "CCSD(T)": 4.04}, {"member": "e⁻ + HfCl3(OiPr) → HfCl3⁻ + OiPr", "ωB97M-V": 4.12, "PBE0-D3(BJ)": 4.11, "r²SCAN-D4": 4.2, "B2GP-PLYP-D3(BJ)": 4.28}], "agreement": {"margin": 0.05, "all methods": {"on_each_member's_sign": {"agree": 2, "disagree": 0}, "on_each_pair's_order": {"agree": 0, "disagree": 0, "too_close_to_tell": 1}}, "PBE0-D3(BJ) against ωB97M-V": {"on_each_member's_sign": {"agree": 2, "disagree": 0}, "on_each_pair's_order": {"agree": 1, "disagree": 0}, "mean_difference": 0.035, "mean_absolute_difference_as_percent_of_the_mean_size": 1.1, "mean_absolute_difference_in_changes_between_members_as_percent_of_their_mean_size": 47.4}, "r²SCAN-D4 against ωB97M-V": {"on_each_member's_sign": {"agree": 2, "disagree": 0}, "on_each_pair's_order": {"agree": 0, "disagree": 0, "too_close_to_tell": 1}, "mean_difference": 0.165, "mean_absolute_difference_as_percent_of_the_mean_size": 4.1, "mean_absolute_difference_in_changes_between_members_as_percent_of_their_mean_size": 89.5}, "B2GP-PLYP-D3(BJ) against ωB97M-V": {"on_each_member's_sign": {"agree": 2, "disagree": 0}, "on_each_pair's_order": {"agree": 1, "disagree": 0}, "mean_difference": 0.18, "mean_absolute_difference_as_percent_of_the_mean_size": 4.5, "mean_absolute_difference_in_changes_between_members_as_percent_of_their_mean_size": 21.1}}}]}